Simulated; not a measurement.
{"series": "Knocking atoms off bare TiN(100), then modified (N replaced by 2 O: 1 in the cell, or 1.4 per nm²), along the normal", "what_changes": "the kicked atoms", "about": "These values are gathered from the members' own records, and the series may have further members that aren't given here. A pair of members is compared in the methods that have both. The methods disagree on it if two put it in opposite orders, each by more than any stated margin, and it's otherwise too close to tell if one is within that margin. Signs are counted likewise. A percentage is null where the mean size is within the margin. Agreement between methods doesn't show that they're right.", "quantities": [{"quantity": "the least kick that takes it off, in eV", "methods_and_checks": ["Molecular dynamics in r²SCAN in VASP, on few k-points, with each threshold found to within 3%. Where surfaces are compared, each has one site, chosen for its few bonds to the host, and beside a foreign atom if any is. It needn't be the easiest site. A group's atoms all get the same velocity, and the threshold for a recoil of just one of them could be quite different. A sample was searched again in other functionals. Three thresholds in r²SCAN were checked against electron-beam damage. A threshold's largest part is the energy to free an atom, which was checked by 24 elements' cohesive energies, without zero-point or spin–orbit terms. In r²SCAN those are a mean of 0.36 eV (6%) off, and the differences between elements 0.51 eV (25%), of which 94% have the right sign. The three thresholds meet the marks that were set beforehand, and those differences miss theirs, of 20%. Neither check has a surface of this sort, so it's unchecked."], "members": [{"member": "O from atom 64, with 1 bond to Ti", "r²SCAN": 8.18}, {"member": "TiO from atom 48, with 5 bonds to N and O", "r²SCAN": 7.31}, {"member": "TiO from atom 52, with 8 bonds to N and Ti", "note": "Its own record lists doubts.", "r²SCAN": 12.1}, {"member": "TiO₂ from atom 48, with 8 bonds to N and Ti", "note": "After a weaker kick it comes back while moving fast sideways, and might then bounce off.", "r²SCAN": 12.5}]}, {"quantity": "the frozen removal energy, in eV", "methods_and_checks": ["In VASP, on few k-points. The energy to take the kicked atoms far away with every atom frozen, theirs and the slab's, as single points on the r²SCAN structure. The slab and the free atoms are each neutral, and each the lowest that a few starting spins led to. The other methods start from r²SCAN's electronic states, and only rVV10 has long-range dispersion. Nothing relaxes, so it's more than a desorption energy. It can't be measured."], "members": [{"member": "O from atom 64, with 1 bond to Ti", "r²SCAN": 7.5, "r²SCAN+rVV10": 7.53, "PBEsol": 8.03, "RPBE": 7.36}, {"member": "TiO from atom 48, with 5 bonds to N and O", "r²SCAN": 7.35, "r²SCAN+rVV10": 7.67, "PBEsol": 7.84, "RPBE": 6.37}, {"member": "TiO from atom 52, with 8 bonds to N and Ti", "note": "Its own record lists doubts.", "r²SCAN": 13.16, "r²SCAN+rVV10": 13.58, "PBEsol": 13.86, "RPBE": 11.44}, {"member": "TiO₂ from atom 48, with 8 bonds to N and Ti", "r²SCAN": 11.78, "r²SCAN+rVV10": 12.19, "PBEsol": 11.71, "RPBE": 9.76}], "agreement": {"margin": 0.1, "all methods": {"on_each_member's_sign": {"agree": 4, "disagree": 0}, "on_each_pair's_order": {"agree": 5, "disagree": 1}}, "r²SCAN+rVV10 against r²SCAN": {"on_each_member's_sign": {"agree": 4, "disagree": 0}, "on_each_pair's_order": {"agree": 5, "disagree": 1}, "mean_difference": 0.295, "mean_absolute_difference_as_percent_of_the_mean_size": 3.0, "mean_absolute_difference_in_changes_between_members_as_percent_of_their_mean_size": 5.8}, "PBEsol against r²SCAN": {"on_each_member's_sign": {"agree": 4, "disagree": 0}, "on_each_pair's_order": {"agree": 6, "disagree": 0}, "mean_difference": 0.413, "mean_absolute_difference_as_percent_of_the_mean_size": 4.5, "mean_absolute_difference_in_changes_between_members_as_percent_of_their_mean_size": 10.8}, "RPBE against r²SCAN": {"on_each_member's_sign": {"agree": 4, "disagree": 0}, "on_each_pair's_order": {"agree": 6, "disagree": 0}, "mean_difference": -1.21, "mean_absolute_difference_as_percent_of_the_mean_size": 12.2, "mean_absolute_difference_in_changes_between_members_as_percent_of_their_mean_size": 29.4}}}]}